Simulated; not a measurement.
{"formula": "Cs6RaCl8", "space_group": "Fm-3m", "property": "spin–orbit splittings at the band edges", "method": {"name": "r²SCAN with spin–orbit coupling", "program": "dft", "known_error": "In our tests on 11 semiconductors with no atom heavier than tellurium, r²SCAN's split-off energies were typically 5% under the measured ones (in Carrier and Wei, arXiv:cond-mat/0403409), while its gaps are usually too narrow, and its spin splittings have had only one test against measurement (Sakano et al., arXiv:1205.3005)."}, "notes": ["The bands, and so the gap, were made self-consistent with spin–orbit coupling, with no atom moved.", "The crystal has an inversion, which with time reversal keeps every level twofold, so no band's spins are split.", "The remaining notes are on the crystal's structure and ground state.", "Nearly all the compounds of Ra from which the hull is built are copies of like elements' compounds, so a missing competing phase is likelier than usual.", "The gap of a halide in r²SCAN+rVV10 is typically 25 to 35% too narrow, by our tests."], "values": {"r²SCAN_gap_without_the_coupling_eV": 5.6, "r²SCAN_gap_with_the_coupling_eV": 5.55, "valence_top_at": "Γ", "conduction_bottom_at": "Γ", "valence_spin_splitting_meV": 0, "valence_spin_splitting_coefficient_α_eV_Å": 0, "conduction_spin_splitting_meV": 0, "conduction_spin_splitting_coefficient_α_eV_Å": 0}, "structure": {"cell": {"a": 13.869}, "sites": [["Cs", "24d", 0, 0.25, 0.25], ["Ra", "4a", 0, 0, 0], ["Cl", "8c", 0.25, 0.25, 0.25], ["Cl", "24e", 0.2255, 0, 0]], "relaxed_in": "r²SCAN+rVV10", "starting_structure": "a guess, made by putting other elements into another crystal's structure, with its cell estimated from like compounds, by learned potentials and a fit to DFT's volumes"}, "ground_state": {"method": "r²SCAN+rVV10", "program": "dft", "energy_above_hull_meV_per_atom": 71, "magnetic_order": "none"}, "notes_on_the_results": {"notes": ["Without the coupling, the valence edge at Γ is a threefold level. With it, the second pair of levels there lies under 1 meV lower than the first, and the third 55 meV lower. The closest fit to one threefold level has a split-off energy of 55 meV. That doesn't count as a value, since without the coupling another level lies only 111 meV beyond it, and may be among those pairs.", "Without the coupling, the conduction edge isn't a threefold level that lies clear of the other bands, so it gets no split-off energy."]}, "run_times": {"this_property": ["r²SCAN single point, 2 runs (15 atoms): 12 s (16 k-points) and 29 s (4×4×4 k-mesh) on 4 vCPUs (Intel Xeon).", "r²SCAN single point with band energies, 2 runs (15 atoms, 16 k-points): 12 s (bands at 2 k-points) and 49 s (bands at 22 k-points) on 4 vCPUs (Intel Xeon).", "r²SCAN+SOC single point with band energies (15 atoms, 16 k-points, with a search for the band edges over many further k-points): 66 s on 16 vCPUs (AMD EPYC).", "Together these used 24 vCPU-minutes."]}}